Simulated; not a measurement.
{"formula": "V6CrAl", "space_group": "Pm-3", "property": "plasma frequency and Fermi velocity", "method": {"name": "r²SCAN", "program": "The DFT code and BoltzTraP2 26.3.1", "known_error": "In our tests on 28 metals, its plasma frequencies missed the measured ones by 13% in the median and were mostly too high, most of all in the magnets Fe and FeSn, at 1.7 and 2.6 times the measured."}, "notes": ["BoltzTraP2 interpolated the bands from 791 irreducible k-points. The sums over the Fermi surface are at 300 K, without spin–orbit coupling. The plasma frequency is Drude's, unscreened. All electrons are taken to have one mean free path λ, which isn't calculated. Correlations that make electrons heavier are left out.", "These are the figures of the magnetic order that is given, and can change much with that order.", "The remaining notes are on the crystal's structure and ground state.", "r²SCAN puts the magnetic metals Cr, Fe and Co too low in energy beside many of their compounds, so one that has been made can seem unstable, most of all where that element is among its competing phases.", "r²SCAN can give a metal moments that are too large, or that the real one lacks, and can choose the wrong order."], "values": {"plasma_frequency_eV": 2.71, "rms_fermi_velocity_1e5_m_per_s": 2.11, "resistivity_times_mean_free_path_1e-16_ohm_m2": 15.4, "spin_polarisation_of_current_percent": 0}, "structure": {"cell": {"a": 4.744}, "sites": [["V", "6f", 0.2431, 0, 0.5], ["Cr", "1a", 0, 0, 0], ["Al", "1b", 0.5, 0.5, 0.5]], "relaxed_in": "r²SCAN", "starting_structure": "a calculated one from the Alexandria database"}, "ground_state": {"method": "r²SCAN", "program": "dft", "energy_above_hull_meV_per_atom": 64, "magnetic_order": "ferrimagnetic"}, "notes_on_the_results": {"notes": ["The mean plasma frequency is 1.91 eV for the majority spin and 1.92 eV for the minority spin, which add in squares. In these sums the two spins have 0.28 and 0.57 states per eV and atom, with root-mean-square velocities of 2.59 and 1.82 × 10⁵ m/s. With one relaxation time, the current's spin polarisation is 0%."]}, "run_times": {"this_property": ["r²SCAN single point with band energies (8 atoms, 864 k-points, bands at 48 k-points, spin-polarised): 21 s on 4 vCPUs (AMD EPYC).", "r²SCAN single point with band energies, 6 runs (8 atoms, 864 k-points, spin-polarised): from 11 s (bands at 121 k-points) to 20 s (bands at 791 k-points) on 16 vCPUs (AMD EPYC), summing to 96 s.", "BoltzTraP2, band interpolation and Boltzmann transport, 4 runs (8 atoms, 18 bands): from 6 s (48 irreducible k-points) to 12 s (791 irreducible k-points) on 4 vCPUs (AMD EPYC), summing to 32 s.", "Together these used 29 vCPU-minutes."]}}